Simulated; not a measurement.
{"formula": "V12Al3C8", "space_group": "P6_3/mcm", "property": "dilute substitutional solute", "of": {"solute": "P"}, "method": {"name": "r²SCAN supercell, relaxed in a fixed cell and corrected for its strain", "program": "dft", "known_error": "In pure non-magnetic metals, plain r²SCAN missed 22 measured heats of solution by 0.13 eV on average and up to 0.5, 32 changes of volume by 0.6 Å³ and up to 3.8, with transition metals' the worst, and 18 bindings with a vacancy by 0.07 eV and up to 0.2, and all three heats at saturation were 0.3 to 0.7 eV too high; no compound was checked."}, "notes": ["One atom of P took the place of one of Al or C or V in a supercell of 138 atoms that repeats every 8.7 Å, and the atoms were relaxed in the fixed cell. Each of six unlike sites was calculated.", "An element's sites are numbered in the order in which the structure lists them."], "structure": {"cell": {"a": 5.035, "c": 22.597}, "sites": [["V", "4e", 0, 0, 0.1527], ["V", "8h", "1/3", "2/3", 0.1561], ["V", "12k", 0.3551, 0, 0.0545], ["Al", "6g", 0.3289, 0, 0.25], ["C", "4d", "1/3", "2/3", 0], ["C", "12k", 0.3332, 0, 0.6065]], "relaxed_in": "r²SCAN", "starting_structure": "a calculated one from the Materials Project"}, "values": {"replaces": "Al", "heat_of_solution_from_its_element_eV": -0.43, "chemical_potential_of_the_replaced_atom_for_that_heat_from_its_element_eV": -0.76, "heat_of_solution_at_saturation_eV": 1.13, "change_of_volume_Å3_per_solute_atom": -3.7}, "ground_state": {"method": "r²SCAN", "program": "dft", "energy_above_hull_meV_per_atom": 0, "magnetic_order": "none"}, "notes_on_the_results": {"notes": ["Its heat of solution on Al is −0.43 eV, counted from black P (space group Cmce; measured enthalpies usually start from red P or else from white P, which lies higher), so dissolving it gives off heat. That is for the growth of the host that favours the solute most, with a chemical potential, counted from the element at 0 K, of −0.76 eV for Al, in equilibrium with solid V₆C₅ from the Materials Project and solid V₂C from the Materials Project. The heat would be 0.85 eV on C2, 1.01 eV on C1, 3.62 eV on V2, 3.77 eV on V1 and 4.47 eV on V3, in the growth that favours each. So those differences needn't be site preferences. The P prefers the site of Al to that of C2 by 1.41 eV where the host is grown poorest in Al, the site of Al to that of C2 by 1.18 eV where it is poorest in C, and the site of Al to that of C2 by 1.69 eV where it is poorest in V. At saturation the heat on Al is 1.13 eV, with chemical potentials, counted from the elements at 0 K, of −1.14 eV for P and −0.35 eV for Al, in equilibrium with solid V₆C₅ from the Materials Project, solid AlP from the Materials Project and solid V₁₈C₂P₉ from the Materials Project. The higher the heat at saturation, the less dissolves.", "With the P on Al, relaxing moves the nearest atoms: 6 V by 0.08 Å inwards; 6 Al by 0.04 Å outwards on average. The P stays on the site, and as nearest neighbours has 6 V at 2.62 to 2.70 Å and 6 Al at 2.91 to 2.97 Å. By the cell's stress and the host's bulk modulus, each atom of P would shrink the crystal by 3.7 Å³, or 35% of a mean atom's volume. This state has no moments, and no run started with one on the solute.", "On C2 the P would change the volume by +9.3 Å³, and has 6 V at 2.13 to 2.25 Å. On C1 it would change the volume by +10.3 Å³, and has 6 V at 2.20 Å. On V2 it would change the volume by +3.5 Å³, ends 0.55 Å off the site, and has 2 C at 1.89 Å. On V1 it would change the volume by +2.5 Å³, ends 0.55 Å off the site, and has 2 C at 1.85 Å.", "No site between the atoms was calculated. Each cell was relaxed again after the P had been pushed 0.3 Å off its place, so that no symmetry could hold it. That lowered the cell's energy by 0.24 eV for the lone P on V2 and 0.09 eV for the lone P on V1, and the results above are for those forms. A lower form may still have been missed. Zero-point motion and the entropy of vibrations are left out."]}, "run_times": {"this_property": ["Choice of a supercell, 2 runs: 1 to 2 s each on 16 vCPUs (AMD EPYC).", "r²SCAN single point (46 atoms, 441 k-points): 70 s on 4 vCPUs (AMD EPYC 9R45).", "r²SCAN single point, 18 runs: from 18 s (46 atoms, 441 k-points) to 11 min (138 atoms, 147 k-points) on 16 vCPUs, summing to 85 min.", "r²SCAN relaxation in a fixed cell, 20 runs (138 atoms, 18 k-points): from 79 s (4 steps) to 12 min (6 steps) on 16 vCPUs, summing to 59 min.", "Together these used 38 vCPU-hours.", "Its runs, timed or not, include those on the perfect crystal, but not any shared ones behind its elements' energies and its competing phases."]}}